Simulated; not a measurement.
{"material": "amorphous Hf₅₆La₂₇Si₁₇ oxynitride with 34% N", "nominal_atomic_percent": {"Hf": 21.59, "La": 10.41, "N": 20.89, "O": 40.56, "Si": 6.55}, "how_its_cells_were_made": "The learned potential PET-MAD-S 1.6 cooled 6 melts of about 99 atoms (starting temperature 4400 to 4500 K) at 96 to 99 K/ps, with its pressure corrected to DFT's, to 45% of their starting temperature, and then to 300 K in a few ps. VASP, in r²SCAN+rVV10 without spin, then relaxed each glass's atoms and volume at 0 K. Springs kept the hot anions from pairing. So fast a quench leaves more disorder than a real glass has, and the composition may really crystallise or unmix.", "cell": "Number 6 of 6. One cell's values scatter about the glass's.", "atoms_in_the_cell": {"Hf": 21, "La": 10, "N": 20, "O": 39, "Si": 6}, "structure": {"method": "A learned potential's quench, last relaxed in r²SCAN+rVV10 by our DFT code.", "cubic_cell_side_angstrom": 10.95, "positions_angstrom": {"Hf": [[8.79, 9.83, 8.86], [1.22, 2.19, 2.08], [0.09, 7.89, 4.54], [10.14, 4.02, 5.31], [7.17, 2.43, 3.72], [1.87, 10.37, 3.74], [3.48, 3.9, 0.78], [0.38, 9.84, 6.85], [5.49, 9.48, 8.98], [3.73, 1.92, 3.9], [10.46, 1.14, 4.25], [9.64, 6.5, 7.62], [8.19, 8.85, 5.79], [4.73, 0.31, 1.31], [1.94, 6.13, 6.51], [5.76, 2.95, 6.57], [0.76, 3.23, 9.94], [5.38, 10.74, 5.86], [7.56, 7.43, 10.54], [1.92, 1.97, 6.57], [8.55, 1.56, 7.1]], "La": [[8.18, 6.17, 3.11], [8.97, 1.84, 0.49], [6.01, 6.75, 7.42], [1.62, 5.43, 2.94], [10.66, 8.68, 1.49], [2.01, 0.07, 9.9], [4.29, 8.11, 3.89], [3.25, 6.95, 10.16], [7.35, 9.98, 2.6], [5.84, 1.91, 9.72]], "N": [[9.42, 7.79, 9.53], [7.02, 1.51, 5.65], [0.12, 10.16, 4.87], [3.35, 5.87, 4.81], [7.39, 5.94, 0.94], [4.69, 9.01, 6.86], [2.99, 3.31, 2.65], [0.05, 9.75, 8.93], [2.12, 3.97, 6.97], [1.89, 8.32, 6.3], [0.68, 6.71, 8.35], [0.38, 1.63, 0.15], [1.7, 8.38, 3.25], [1.75, 1.49, 4.54], [6.55, 9.46, 4.77], [10.85, 3.12, 3.43], [0.24, 5.87, 5.35], [5.61, 7.51, 9.65], [7.36, 3.1, 7.88], [10.39, 2.05, 6.18]], "O": [[3.63, 5.89, 7.96], [5.53, 4.89, 6.17], [5.54, 1.17, 3.16], [0.33, 0.23, 2.45], [7.97, 5.74, 8.88], [1.54, 1.89, 8.62], [9.1, 8.5, 3.97], [7.31, 8.89, 7.72], [7.63, 3.6, 10.35], [5.26, 3.51, 4.27], [3.27, 5.89, 1.26], [4.05, 1.8, 6.01], [6.64, 0.89, 0.82], [8.62, 1.1, 3.17], [8.3, 4.01, 4.56], [3.72, 1.93, 0.12], [10.53, 6.74, 2.74], [2.67, 4.33, 9.73], [5.12, 9.45, 2.03], [8.39, 8.35, 1.31], [7.52, 3.48, 1.95], [9.1, 10.5, 6.86], [5.76, 0.41, 7.87], [5.85, 6.17, 3.87], [3.78, 10.43, 4.58], [5.41, 4.04, 0.38], [8.06, 6.86, 6.13], [7.26, 9.6, 10.16], [3.12, 8.99, 8.85], [10.15, 8.2, 6.5], [2.29, 10.75, 7.2], [1.11, 8.08, 10.74], [9.82, 3.6, 9.55], [9.45, 4.53, 7.3], [2.91, 0.61, 2.28], [1.27, 3.96, 0.85], [4.51, 10.57, 10.37], [8.6, 0.9, 9.14], [4.54, 3.31, 8.24]], "Si": [[6.95, 4.39, 0.7], [3.05, 9.18, 7.2], [0.19, 8.03, 9.36], [3.25, 4.3, 8.19], [8.4, 4.12, 8.78], [4.88, 5.13, 4.66]]}}, "density": {"method": "The volume that VASP's r²SCAN+rVV10 gave after the learned potential's quench.", "known_error": "It was 4% from the measured density (root mean square) in 45 oxide glasses and dense films.", "g_per_cm3": 7.85}, "thermal_conductivity": {"method": "Calculated by the harmonic theory of Allen and Feldman, in r²SCAN+rVV10 without spin, by our plane-wave PAW DFT code. That relaxed the cell's atoms again at its volume, to 0.003 eV/Å, and found its force constants by perturbation theory, at 500 eV and Γ. They were interpolated to 4×4×4 wavevectors, with the long-ranged forces of the Born charges. A mode's diffusivity sums its couplings to the others by the heat flux, and we gave that sum's delta function a Gaussian's standard deviation of 1.2 meV, which is four spacings of the lower half of the modes. The modes have Bose–Einstein statistics, and the structure is frozen at every temperature. Anharmonicity, the long free paths of sound waves, any electrons' heat and a film's interfaces are left out.", "known_error": "It usually reads low, and it failed its check on films. For about 55 bulk oxide glasses at room temperature, it gave a median 0.8 of the measured value, and 0.65 to 1.1 for eight in ten. About a quarter of those were measured as diffusivities, which we multiplied by our own heat capacities. For 19 oxide and nitride films the median was 0.8 too, but that range was 0.5 to 1.6, and it predicted the changes between one laboratory's films no better than assuming none. In–Zn and In–Ga–Zn oxides read 0.45 to 0.75, and no oxide of Hf or Zr could be checked. Other temperatures are nearly unchecked, and the cold values can be much lower still, as Si₃N₄'s was at 100 K.", "at_300_k_w_per_m_k": 0.705, "along_x_y_and_z_at_300_k_w_per_m_k": [0.736, 0.688, 0.691], "by_temperature_w_per_m_k": {"100 K": 0.362, "150 K": 0.489, "200 K": 0.585, "250 K": 0.655, "300 K": 0.705, "400 K": 0.768, "500 K": 0.804, "600 K": 0.825}}, "dielectric_response": {"method": "Perturbation theory in r²SCAN+rVV10 by our DFT code, on a shifted 2×2×2 mesh, with the ions' part from the harmonic modes at Γ. One soft mode can dominate that part in a cell.", "known_error": "These weren't themselves checked against measurements. In 356 oxide cells both constants were a median 2% above those of a method in VASP, whose static constant erred by about 25% against measured oxides. That one was 1.6 to 1.8 times too high for five of nine films with much La or Zr, and only 0.4 to 0.6 of the four highest measured constants, those of Nb₂O₅, SrTa₂O₆, LaLuO₃ and a bismuth borate.", "electronic_dielectric_constant": 5.0, "static_dielectric_constant": 21.1, "mean_born_charges_e": {"Hf": 4.66, "La": 4.25, "N": -3.08, "O": -2.56, "Si": 3.53}}, "run_times": ["r²SCAN+rVV10 relaxation, perturbation theory with a field and Allen–Feldman sums in our DFT code (96 atoms): 757 s on 16 vCPUs (AMD EPYC)."]}